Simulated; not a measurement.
{"formula": "NiFe2O4", "space_group": "Imma", "property": "the electronic and static permittivities, Born charges and optical vibrations at Γ", "method": {"name": "the dielectric response, starting from the crystal as relaxed in r²SCAN+D4", "program": "our DFT code", "run_in": "PBEsol+U", "as_run": ["Perturbation theory here doesn't take r²SCAN+D4 with spin, so the crystal was relaxed again in PBEsol+U, with a U of 3.5 eV on Fe and 6.2 eV on Ni. Its cell is then 0.5% larger, and its gap on the k-mesh is 1.11 eV."], "in_general": "Perturbation theory gives the electronic permittivity and Born charges, without dispersion corrections. Where it can't take the ground state's functional, the crystal is relaxed in another. Harmonic vibrations give the ions' part. Against measurements, r²SCAN's electronic permittivity was typically 5% off (HSE06's 2%), at worst 31% high or 66% low, and the top frequency 3%. Across 120 crystals, r²SCAN's static permittivity was typically 4% off below 20, and 21% above. Our DFT code gives the electrons' response and force constants. A repeat uses VASP. Our own scripts take slopes where VASP gives only forces or Berry phases, impose symmetry and sum rules, find the modes, and apply Gonze and Lee's formulas.", "caveats": ["In our tests on other crystals, without a U, PBEsol's electronic permittivity was typically 10% above measurement, and more at narrow gaps.", "The real crystal is a cubic inverse spinel, with Ni and Fe mixed on the octahedral sites. This is an ordered model of it, in Imma, whose a and b axes lie at 45° to the cube's."]}, "notes": ["Our DFT code calculated the response to a field and the vibrations at Γ by perturbation theory in PBEsol+U, for the relaxed crystal, in its magnetic order."], "structure": {"cell": {"a": 5.941, "b": 5.868, "c": 8.28}, "sites": [["Ni", "4a", 0, 0, 0], ["Fe", "4c", 0.25, 0.25, 0.25], ["Fe", "4e", 0, 0.25, 0.6211], ["O", "8h", 0, 0.0121, 0.2476], ["O", "8i", 0.2404, 0.25, 0.0077]], "relaxed_in": "r²SCAN+D4", "starting_structure": "a calculated one from the Materials Project"}, "values": {"electronic_permittivity": 6.88, "static_permittivity": 15.7, "refractive_index": 2.624, "birefringence": 0.051, "lowest_optical_vibration_at_Γ_in_cm⁻¹": 139, "highest_vibration_at_Γ_without_the_longitudinal_shift_in_cm⁻¹": 677, "highest_vibration_at_Γ_with_the_longitudinal_shift_in_cm⁻¹": 677}, "notes_on_the_results": {"notes": ["Perturbation theory here doesn't take r²SCAN+D4 with spin, so the crystal was relaxed again in PBEsol+U, with a U of 3.5 eV on Fe and 6.2 eV on Ni. Its cell is then 0.5% larger, and its gap on the k-mesh is 1.11 eV. In our tests on other crystals, without a U, PBEsol's electronic permittivity was typically 10% above measurement, and more at narrow gaps.", "Electronic permittivity ε∞, with the ions held: 6.93 along a, 6.72 along b and 6.99 along c, with a mean of 6.88. Well below the gap and above the vibrations, the mean gives a refractive index of 2.624, and the birefringence is 0.051.", "Born charges in e, as means over directions: Ni +2.00 (principal values +1.61, +2.17 and +2.21), Fe1 +3.85 (principal values +3.32, +3.88 and +4.35), Fe2 +3.26, O1 −2.36 (principal values −3.24, −2.17 and −1.67), O2 −2.19 (principal values −3.20, −1.88 and −1.50).", "Static permittivity, with the ions free and the cell held: 18.2 along a, 13.8 along b and 15.0 along c, with a mean of 15.7. Of the 8.77 that the ions add to the mean, 1.89 comes from the vibration at 321 cm⁻¹ (kinetic energy 55% O, 30% Ni and 15% Fe), 1.10 from that at 363 cm⁻¹ (72% O, 18% Ni and 10% Fe) and 0.99 from that at 358 cm⁻¹ (46% O, 33% Ni and 21% Fe). The lowest vibration that adds 0.1 or more is at 142 cm⁻¹ (67% Fe and 25% Ni), and adds 0.36. The polar vibrations' mean frequency, weighted by what each adds and taken over inverse squares, is 299 cm⁻¹.", "Optical vibrations at Γ, without the longitudinal shift, run from 139 to 677 cm⁻¹, and number 39. The lowest one's kinetic energy is 71% Fe and 21% Ni, and the highest one's 100% O. With the field that a long polar wave brings, the polar vibrations reach 675 cm⁻¹ at most, so the highest frequency is still the 677 of one that isn't polar."]}, "run_times": {"this_calculation": ["Our DFT code, PBEsol+U single point, 2 runs (14 atoms, spin-polarised): 14 s (4×4×4 k-mesh) and 34 s (300 k-points) on 4 vCPUs (AMD EPYC).", "Our DFT code, PBEsol+U relaxation (14 atoms, 4×4×4 k-mesh, spin-polarised, 6 steps): 55 s on 4 vCPUs (AMD EPYC).", "Our DFT code, PBEsol+U single point with band energies (14 atoms, 300 k-points, bands at 93 k-points, spin-polarised): 22 s on 16 vCPUs (Intel Xeon).", "Our DFT code, PBEsol+U single point with band energies (14 atoms, 300 k-points, bands at 4 k-points, spin-polarised): 31 s on 4 vCPUs (AMD EPYC).", "Our DFT code, PBEsol+U DFPT Γ-point phonons, permittivity and Born charges with their ground state (14 atoms, 5×5×5 k-mesh, 6×6×6 k-mesh for the field's response in a reduced basis, spin-polarised): 5.0 min on 16 vCPUs (AMD EPYC).", "Together these used 95 vCPU-minutes."]}}